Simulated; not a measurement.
{"formula": "La4PNTe2", "space_group": "P2/m", "property": "relaxed structure and formation energy", "method": {"name": "r²SCAN+rVV10", "program": "dft"}, "notes": ["A learned potential took the relaxation's first steps, and DFT finished it. No distortion of lower symmetry was looked for, except any that an order of spins or orbitals brings, so the crystal may be unstable against one.", "The values with spin–orbit coupling rest on a further run, with no atom moved. All the others leave it out.", "The hull is built from a list of measured and predicted phases of these elements, in the same method. Most of those were relaxed by a learned potential and then loosely by DFT, which in a few left the potential's cell as it was.", "The states at the Fermi level are averaged over about 0.1 eV.", "A label such as La1 counts that element's sites, in the structure's order.", "Our list of phases has no other structure of this formula, so none was compared."], "structure": {"cell": {"a": 7.24, "b": 4.187, "c": 7.737, "beta": 108.16}, "sites": [["La", "2m", 0.2849, 0, 0.803], ["La", "2n", 0.2569, 0.5, 0.2046], ["P", "1a", 0, 0, 0], ["N", "1e", 0.5, 0.5, 0], ["Te", "1f", 0, 0.5, 0.5], ["Te", "1g", 0.5, 0, 0.5]], "relaxed_in": "r²SCAN+rVV10", "before_relaxation": {"source": "a calculated one from the Alexandria database", "space_group": "P2/m", "cell": {"a": 7.252, "b": 4.192, "c": 7.774, "beta": 108.12}, "sites": [["La", "2m", 0.2839, 0, 0.8028], ["La", "2n", 0.2567, 0.5, 0.2042], ["P", "1a", 0, 0, 0], ["N", "1e", 0.5, 0.5, 0], ["Te", "1f", 0, 0.5, 0.5], ["Te", "1g", 0.5, 0, 0.5]]}}, "values": {"formation_energy_eV_per_atom": -1.73, "energy_above_hull_meV_per_atom": 105, "cohesive_energy_eV_per_atom": 5.51, "band_gap_eV": 0.0, "states_at_fermi_level_per_eV_per_atom": 0.42, "unenhanced_sommerfeld_coefficient_mJ_per_K2_per_mol_of_atoms": 0.99, "density_g_per_cm3": 6.38, "volume_Å3_per_atom": 27.86, "magnetic_order": "none", "formation_energy_with_spin_orbit_eV_per_atom": -1.728, "band_gap_with_spin_orbit_eV": 0.0, "states_at_fermi_level_with_spin_orbit_per_eV_per_atom": 0.42, "dimensions_of_bonding": 3, "is_polar": false, "nearest_neighbours_Å": {"La–N": 2.71, "La–P": 2.92, "La–Te": 3.19}, "neighbours": {"La1": "2 N at 2.77 Å, 1 P at 2.92 Å, 3 Te (1 at 3.19 and 2 at 3.33 Å) and 5 La (1 at 3.62, 2 at 3.80 and 2 at 3.94 Å) [LaN₂PTe₃ octahedron, angles 78 to 98°]", "La2": "1 N at 2.71 Å, 2 P at 2.92 Å, 3 Te (2 at 3.19 and 1 at 3.37 Å) and 4 La (2 at 3.80 and 2 at 3.94 Å) [LaNP₂Te₃ octahedron, angles 79 to 96°]", "P": "6 La at 2.92 Å", "N": "6 La (2 at 2.71 and 4 at 2.77 Å)", "Te1": "6 La (4 at 3.33 and 2 at 3.37 Å)", "Te2": "6 La at 3.19 Å"}, "lowest_mixture_of_other_formulas": [{"formula": "La2NTe", "space_group": "P4/nmm", "share_of_atoms": 0.5, "formation_energy_eV_per_atom": -1.756, "structure_is_by_analogy": true}, {"formula": "La2PTe", "space_group": "R-3m", "share_of_atoms": 0.5, "formation_energy_eV_per_atom": -1.913, "structure_is_from": "Alexandria"}], "energy_above_that_mixture_meV_per_atom": 105}, "notes_on_the_results": {"notes": ["Through its 1 P, 2 N and 3 Te, La1 shares edges with 12 La, and corners with 6 La (La–N/P/Te–La 180°). Through its 2 P, 1 N and 3 Te, La2 shares edges with 12 La, and corners with 6 La (La–N/P/Te–La 180°).", "The formation energy is relative to double hcp La, black P (measured enthalpies usually start from red P or else from white P, which lies higher), N₂ molecules and trigonal Te.", "No lower state came from starting with parallel or opposed spins."], "on_the_method": {"known_error": "On compounds with a large volume per atom in our tests, it missed measured formation enthalpies by 0.06 eV per atom and volumes by 1.7% on average. Its competing phases and elements may have used any of our builds. Put on one zero, their energies agreed within 0.13 meV per atom in nine of ten, but about one magnetic run in fifty ended in another state."}}, "run_times": {"relaxation_and_ground_state": ["The learned potential PET-MAD, first guess at the structure, which DFT may not use (8 atoms): 9 s on 4 vCPUs (AMD EPYC).", "r²SCAN+rVV10 single point, 3 runs (8 atoms): from 11 s (144 k-points, light settings) to 20 s (48 k-points, spin-polarised) on 4 vCPUs (AMD EPYC), summing to 43 s.", "r²SCAN+rVV10 single point, 9 runs: from 7 s (8 atoms, 144 k-points, spin-polarised, light settings) to 14 s (16 atoms, 72 k-points, spin-polarised, light settings) on 16 vCPUs (AMD EPYC), summing to 95 s.", "r²SCAN+rVV10 relaxation (8 atoms, 168 k-points, 5 steps): 14 s on 16 vCPUs (AMD EPYC).", "r²SCAN+rVV10 single point with band energies (8 atoms, 200 k-points, bands at 295 k-points): 15 s on 16 vCPUs (AMD EPYC).", "r²SCAN+rVV10 single point with density of states (8 atoms, 96 k-points, 768-point k-mesh for the density of states): 11 s on 16 vCPUs (AMD EPYC).", "r²SCAN+rVV10+SOC single point with density of states (8 atoms, 96 k-points, 768-point k-mesh for the density of states): 37 s on 16 vCPUs (AMD EPYC).", "Together these used 49 vCPU-minutes."]}}